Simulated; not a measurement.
{"formula": "PrRu4As12", "space_group": "Im-3", "property": "relaxed structure and formation energy", "method": {"name": "r²SCAN", "program": "our DFT code", "known_error": "On compounds of trivalent lanthanides with 4f in the core in our tests, it missed measured volumes by 1.5% and five formation enthalpies by 0.1 eV per atom on average. Its competing phases and elements may have used any of our builds. Put on one zero, their energies agreed within 0.13 meV per atom in nine of ten, but about one magnetic run in fifty ended in another state."}, "notes": ["A learned potential took the relaxation's first steps, and DFT finished it. No distortion of lower symmetry was looked for, except any that an order of spins or orbitals brings, so the crystal may be unstable against one.", "The hull is built from a list of measured and predicted phases of these elements, in the same method. Most of those were relaxed by a learned potential and then loosely by DFT, which in a few left the potential's cell as it was.", "The states at the Fermi level are averaged over about 0.1 eV.", "The formation energy is relative to double hcp Pr, hcp Ru and black As (not its usual form).", "Our list of phases has no other structure of this formula, so none was compared.", "Pr is calculated as trivalent, with its 4f electrons held in the core, so their moment and levels are left out. Its PAW file is pslibrary's, regenerated with an added f projector that was set by agreement with VASP.", "Holding 4f in the core leaves false steps in formation energy from one lanthanide to the next. The energy above the hull mostly cancels these steps. A frozen 4f shell overstates the lanthanides' contraction."], "values": {"formation_energy_eV_per_atom": -0.526, "energy_above_hull_meV_per_atom": 1, "band_gap_eV": 0.0, "states_at_fermi_level_per_eV_per_atom": 0.39, "unenhanced_sommerfeld_coefficient_mJ_per_K2_per_mol_of_atoms": 0.92, "density_g_per_cm3": 7.7, "volume_Å3_per_atom": 18.32, "magnetic_order_without_4f_moments": "none", "dimensions_of_bonding": 3, "is_polar": false, "nearest_neighbours_Å": {"Ru–As": 2.45, "Pr–As": 3.25}, "neighbours": {"Pr": "12 As at 3.25 Å [distorted PrAs₁₂ icosahedron]", "Ru": "6 As at 2.45 Å [RuAs₆ octahedron, angles 83 to 97°]", "As": "2 Ru at 2.45 Å, 2 As at 2.56 Å and 1 Pr at 3.25 Å"}, "shortest_distances_of_other_pairs_Å": {"Pr–Ru": 3.7}, "lowest_mixture_of_other_formulas": [{"formula": "RuAs2", "space_group": "Pnnm", "share_of_atoms": 0.706, "formation_energy_eV_per_atom": -0.451, "structure_is_from": "the Materials Project"}, {"formula": "As", "share_of_atoms": 0.176}, {"formula": "PrAs", "space_group": "Fm-3m", "share_of_atoms": 0.118, "formation_energy_eV_per_atom": -1.77, "structure_is_from": "the Materials Project"}], "energy_above_that_mixture_meV_per_atom": 1}, "measured": ["The measured superconducting critical temperature is 2.33 K, by specific heat, on a polycrystal (Namiki et al., arXiv:0710.0439, 2007).", "Measured: Sommerfeld coefficient 4.12 mJ/(K²·mol of atoms) (filled skutterudite, single crystal, approximate, from normal-state C/T vs T^2 fit, specific heat).", "Measured: Sommerfeld coefficient 4.12 mJ/(K²·mol of atoms) (filled skutterudite, single crystal).", "Measured: Sommerfeld coefficient 5.59 mJ/(K²·mol of atoms) (filled skutterudite, polycrystal, specific heat).", "Measured: band gap 0 eV (filled skutterudite, a metal, no gap)."], "structure": {"cell": {"a": 8.541}, "sites": [["Pr", "2a", 0, 0, 0], ["Ru", "8c", 0.25, 0.25, 0.25], ["As", "24g", 0, 0.1496, 0.3499]], "relaxed_in": "r²SCAN", "before_relaxation": {"source": "a calculated one from the Materials Project", "space_group": "Im-3", "cell": {"a": 8.542}, "sites": [["Pr", "2a", 0, 0, 0], ["Ru", "8c", 0.25, 0.25, 0.25], ["As", "24g", 0, 0.1498, 0.3499]]}}, "notes_on_the_results": {"notes": ["Through its 12 As, Pr shares faces with 8 Ru. Through its 6 As, Ru shares faces with 2 Pr, and corners with 6 Ru (Ru–As–Ru 121°).", "The relaxed crystal is itself among the listed phases, one from the Materials Project, and the Materials Project or the COD lists a sample in its space group.", "No moments survive from a start with parallel spins."]}, "run_times": {"relaxation_and_ground_state": ["The learned potential PET-OMat, first guess at the structure, which DFT may not use (17 atoms): 12 s on 4 vCPUs (AMD EPYC).", "Our DFT code, r²SCAN single point, 4 runs (17 atoms): from 9 s (5×5×5 k-mesh, light settings) to 19 s (256 k-points) on 4 vCPUs (AMD EPYC), summing to 54 s.", "Our DFT code, r²SCAN relaxation (17 atoms, 5×5×5 k-mesh, 5 steps): 10 s on 16 vCPUs (AMD EPYC).", "Our DFT code, r²SCAN single point with band energies (17 atoms, 6×6×6 k-mesh, bands at 59 k-points): 12 s on 16 vCPUs (AMD EPYC).", "Together these used 10 vCPU-minutes."]}}